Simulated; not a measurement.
{"formula": "BaV2(P2O7)2", "space_group": "P-1", "property": "dielectric response", "method": {"name": "r²SCAN+U (U = 1 eV on V) finite displacements for the vibrations and the Born charges, by forces and Berry phases, and HSE06 perturbation theory for the electronic permittivity, at 0 K, in its magnetic order", "program": "dft", "known_error": "In our tests of this method on magnetic insulators in which HSE06 gave a value, most of them with a U, the electronic permittivity was typically 5% from the measured one (12 crystals, whose mean errors reached 10%), and the static one typically 7% (15, many measured at room temperature, whose mean errors reached 21%)."}, "notes": ["Perturbation theory here doesn't take r²SCAN with spin, so the electronic permittivity is HSE06's, on the same structure.", "The indices and the reflectance, at normal incidence, hold well below the gap and above the vibrations, and the polarisability is by Clausius and Mossotti's relation. A single permittivity is a mean over directions, and the single index and the reflectance follow from the mean electronic permittivity. The principal indices are listed lowest first, and the birefringence is their spread.", "Tensors have x along a and y in the plane of a and b, and a Born tensor is that of the atom at its site's listed position, with a row for each direction of the field. An element's sites are numbered in the structure's order.", "The listed frequencies are harmonic, at Γ and transverse, with each degenerate set given once. Stability away from Γ wasn't calculated.", "The remaining notes are on the crystal's structure and ground state.", "In our tests on oxides, the gap in r²SCAN with a U missed measured ones by 0.5 eV on average, and was about as often too wide as too narrow.", "r²SCAN+U can choose the wrong magnetic order, or give one to a crystal that really has none."], "caution": "The crystal's structure or ground state is in some doubt; see the notes after the results.", "values": {"static_permittivity": 7.57, "electronic_permittivity": 2.78, "ionic_permittivity": 4.79, "refractive_index": 1.67, "principal_refractive_indices": [1.656, 1.659, 1.685], "birefringence": 0.029, "reflectance_below_the_gap": 0.063, "electronic_polarisability_Å3_per_formula_unit": 25.4, "static_permittivity_tensor": [[8.59, 0.38, -0.46], [0.38, 7.47, -0.67], [-0.46, -0.67, 6.64]], "electronic_permittivity_tensor": [[2.82, -0.02, 0.03], [-0.02, 2.75, -0.01], [0.03, -0.01, 2.77]], "born_charges_e": [{"site": "Ba", "mean": 2.72, "tensor": [[2.76, 0.08, 0.4], [0.01, 2.99, -0.06], [0.48, 0.07, 2.39]]}, {"site": "V", "mean": 3.79, "tensor": [[4.07, -0.37, -0.33], [-0.17, 3.36, 0], [0.34, -0.02, 3.94]]}, {"site": "P1", "mean": 3.88, "tensor": [[4.65, 0.47, 0.04], [0.26, 3.49, -0.16], [-0.45, 0.55, 3.49]]}, {"site": "P2", "mean": 3.86, "tensor": [[3.04, 0.05, 0.3], [-0.09, 4.17, 0.47], [-0.53, -0.67, 4.38]]}, {"site": "O1", "mean": -1.92, "tensor": [[-3.29, -0.79, -0.29], [-0.58, -1.37, -0.09], [-0.32, -0.17, -1.1]]}, {"site": "O2", "mean": -1.82, "tensor": [[-1.47, 0.24, 0.04], [0.19, -1.34, -0.41], [0.13, -0.66, -2.64]]}, {"site": "O3", "mean": -1.77, "tensor": [[-1.88, -0.88, 0.39], [-0.89, -1.9, 0.53], [0.6, 0.68, -1.51]]}, {"site": "O4", "mean": -1.76, "tensor": [[-1.51, 0.54, -0.48], [0.45, -2.28, 0.17], [-0.45, 0.25, -1.49]]}, {"site": "O5", "mean": -1.89, "tensor": [[-3.02, 0.45, 0.23], [0.39, -1.51, 0.13], [0.44, -0.02, -1.13]]}, {"site": "O6", "mean": -1.89, "tensor": [[-1.11, 0.18, -0.1], [0.35, -3.07, -0.69], [-0.07, -0.38, -1.48]]}, {"site": "O7", "mean": -1.85, "tensor": [[-0.85, 0.08, 0], [0.08, -1.06, 0.09], [0.07, 0.41, -3.65]]}], "infrared_active_frequencies_cm-1": [60, 97, 116, 162, 184, 199, 226, 244, 255, 304, 323, 334, 341, 365, 401, 432, 490, 509, 548, 577, 587, 629, 765, 918, 1007, 1035, 1061, 1069, 1123, 1222], "permittivity_that_each_adds": [0.84, 0.71, 0.25, 0.16, 0.05, 0.01, 0.04, 0.04, 0.04, 0.04, 0.27, 0.34, 0.24, 0.32, 0.27, 0.02, 0.04, 0.05, 0.2, 0.01, 0.1, 0.01, 0.03, 0.15, 0.03, 0.13, 0.08, 0.14, 0.11, 0.04], "other_optical_frequencies_cm-1": [103, 116, 140, 165, 171, 202, 206, 235, 248, 293, 315, 339, 349, 392, 407, 447, 514, 519, 555, 571, 598, 636, 774, 923, 1009, 1040, 1057, 1103, 1107, 1128], "highest_polar_longitudinal_frequency_cm-1": 1280}, "structure": {"cell": {"a": 6.158, "b": 6.31, "c": 7.912, "alpha": 96.44, "beta": 101.26, "gamma": 105.72}, "sites": [["Ba", "1a", 0, 0, 0], ["V", "2i", 0.3789, 0.6946, 0.2296], ["P", "2i", 0.1854, 0.47, 0.8096], ["P", "2i", 0.4792, 0.2468, 0.3341], ["O", "2i", 0.0628, 0.6764, 0.2612], ["O", "2i", 0.2176, 0.6462, 0.9674], ["O", "2i", 0.261, 0.601, 0.6589], ["O", "2i", 0.3108, 0.3609, 0.2429], ["O", "2i", 0.3355, 0.3144, 0.8463], ["O", "2i", 0.4327, 0.0233, 0.2175], ["O", "2i", 0.472, 0.2314, 0.521]], "relaxed_in": "r²SCAN+U (U = 1 eV on V)", "starting_structure": "a calculated one from the Materials Project"}, "ground_state": {"method": "r²SCAN+U", "program": "dft", "energy_above_hull_meV_per_atom": 0, "magnetic_order": "ferromagnetic", "kind_of_order_is_decided_in_this_method": false}, "notes_on_the_results": {"notes": ["Of the 4.79 that the ions add to the mean permittivity, 0.84 comes from the vibration at 60 cm⁻¹ (kinetic energy 76% Ba and 12% O) and 0.71 from that at 97 cm⁻¹ (75% Ba and 15% O). The polar vibrations' mean frequency, weighted by what each adds and taken over inverse squares, is 116 cm⁻¹.", "The lowest optical vibration's kinetic energy is 76% Ba and 12% O, and the highest one's 62% O and 37% P.", "The structure's symmetry forbids piezoelectricity.", "For comparison, the crystal was relaxed again and calculated wholly in PBEsol, with a U of 2.4 eV on V. Its volume there is 0.4% smaller. That gives a mean electronic permittivity of 3.16 and a static one of 8.35, with the lowest vibration at 58 cm⁻¹. That relaxation, and any run in PBEsol with phonons or Berry phases, count in this record's times, but not in its values.", "The remaining notes are on the crystal's structure and ground state.", "The magnetic order is undecided, since the lowest states are too close to rank with confidence.", "The gap depends on the order: in r²SCAN+U and on the same k-points, another state, with opposed spins and no net moment, has a gap that is 0.18 eV wider."]}, "run_times": {"this_property": ["r²SCAN+U finite-difference Γ-point phonons with their ground state (21 atoms, 60 k-points, spin-polarised): 43 min on 16 vCPUs (AMD EPYC).", "r²SCAN+U single point with Berry-phase polarisation, 64 runs (21 atoms, 100 k-points, spin-polarised): 83 s to 3.8 min each on 16 vCPUs (AMD EPYC), summing to 2.3 h.", "HSE06 single point (21 atoms, 18 k-points, spin-polarised): 4.7 min on 16 vCPUs (AMD EPYC).", "HSE06 DFPT permittivity and Born charges with their ground state (21 atoms, 18 k-points, spin-polarised): 16 min on 32 vCPUs (AMD EPYC).", "PBEsol+U single point, 4 runs (21 atoms, spin-polarised): from 10 s (18 k-points, light settings) to 30 s (40 k-points) on 4 vCPUs (AMD EPYC), summing to 74 s.", "PBEsol+U single point (21 atoms, 144 k-points, spin-polarised): 32 s on 16 vCPUs (AMD EPYC).", "PBEsol+U search for the lowest filling of the orbitals, 2 runs (21 atoms, 12 k-points, spin-polarised, light settings): 13 to 79 s each on 4 vCPUs (AMD EPYC).", "PBEsol+U relaxation (21 atoms, 40 k-points, spin-polarised, 6 steps): 18 s on 16 vCPUs (AMD EPYC).", "PBEsol+U single point with band energies, 2 runs (21 atoms, 144 k-points, spin-polarised): 23 s (bands at 52 k-points) and 62 s (bands at 158 k-points) on 16 vCPUs (AMD EPYC).", "PBEsol+U DFPT Γ-point phonons, permittivity and Born charges with their ground state (21 atoms, 60 k-points, 96-point k-mesh for the field's response in a reduced basis, spin-polarised): 56 min on 16 vCPUs (AMD EPYC).", "Together these used 74 vCPU-hours."]}}